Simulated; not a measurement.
{"formula": "Pb7Bi4Se13", "space_group": "C2/m", "property": "relaxed structure and ground state", "method": {"name": "optB88-vdW", "program": "VASP 6.6.1", "in_general": "The crystal is relaxed with density functional theory in VASP, a plane-wave PAW code, using optB88-vdW, a nonlocal van der Waals functional, with spin. DFT starts from a learned potential's guess (PET-MAD or PET-OMat) where that lies near the starting structure, and from the starting structure too where the guess goes far. A few collinear magnetic orders are tried wherever a moment survives, and the relaxation keeps the starting symmetry unless such an order lowers it. All this is at 0 K, for perfectly ordered crystals, without zero-point energy, spin–orbit coupling or a Hubbard U. VASP gives the energies, forces and stresses, and our own optimiser moves the atoms and the cell, with the stress corrected for the finite cutoff.", "caveats": ["Spin–orbit coupling, which is left out, may narrow or close this gap. In our tests on 266 insulators with bismuth, pooled over methods from PBE and r²SCAN to hybrids and G₀W₀, it took 0.45 eV off the gap in the median, and up to 1.7.", "The real crystal has Pb and Bi partly mixed. This is an ordered model of it."]}, "values": {"volume_Å3_per_atom": 30.01, "density_g_per_cm3": 7.64, "formation_energy_eV_per_atom": -0.498, "band_gap_eV": 0.58, "least_direct_gap_eV": 0.58, "magnetic_order": "none"}, "structure": {"cell": {"a": 14.255, "b": 4.272, "c": 23.826, "beta": 96.82}, "sites": [["Pb", "2a", 0, 0, 0], ["Pb", "4i", 0.1471, 0, 0.5412], ["Pb", "4i", 0.2615, 0, 0.2846], ["Pb", "4i", 0.4795, 0, 0.1635], ["Bi", "4i", 0.2574, 0, 0.9137], ["Bi", "4i", 0.4411, 0, 0.6233], ["Se", "2d", 0, 0.5, 0.5], ["Se", "4i", 0.078, 0, 0.6525], ["Se", "4i", 0.1206, 0, 0.1181], ["Se", "4i", 0.1512, 0, 0.806], ["Se", "4i", 0.2076, 0, 0.4093], ["Se", "4i", 0.3668, 0, 0.0399], ["Se", "4i", 0.3825, 0, 0.7318]], "relaxed_in": "optB88-vdW", "starting_structure": "a calculated one from the Materials Project", "before_relaxation": {"space_group": "C2/m", "cell": {"a": 14.303, "b": 4.3, "c": 23.938, "beta": 97.31}, "sites": [["Pb", "2a", 0, 0, 0], ["Pb", "4i", 0.1465, 0, 0.542], ["Pb", "4i", 0.2673, 0, 0.2819], ["Pb", "4i", 0.4892, 0, 0.1632], ["Bi", "4i", 0.2515, 0, 0.9133], ["Bi", "4i", 0.4385, 0, 0.6227], ["Se", "2d", 0, 0.5, 0.5], ["Se", "4i", 0.0767, 0, 0.6525], ["Se", "4i", 0.1264, 0, 0.1182], ["Se", "4i", 0.1423, 0, 0.8068], ["Se", "4i", 0.2078, 0, 0.4104], ["Se", "4i", 0.3684, 0, 0.0399], ["Se", "4i", 0.3769, 0, 0.7303]]}}, "notes_on_the_results": {"notes": ["Relaxed Pb₇Bi₄Se₁₃: space group C2/m, 24 atoms in the primitive cell, 30.01 Å³ per atom, 7.64 g/cm³", "Neighbours: Pb1, Pb2 and Pb4 have 6 Se at 2.94 to 3.36 Å [PbSe₆ octahedron, uneven bonds, angles 83 to 100°]. Pb3 has 7 Se at 2.96 to 3.38 Å. Bi1 and Bi2 have 6 Se at 2.81 to 3.22 Å [BiSe₆ octahedron, uneven bonds, angles 84 to 94°]. Se1 has 4 Pb at 3.07 Å and 2 Bi at 3.15 Å. Se2 has 2 Bi at 2.92 Å and 3 Pb (1 at 2.94 and 2 at 3.35 Å). Se3 has 2 Bi at 2.91 Å and 3 Pb (1 at 3.12 and 2 at 3.21 Å). Se4 has 1 Bi at 2.82 Å and 4 Pb (2 at 2.98 and 2 at 3.38 Å). Se5 has 2 Bi at 3.04 Å and 4 Pb (2 at 3.11, 1 at 3.16 and 1 at 3.36 Å). Se6 has 3 Bi (2 at 3.06 and 1 at 3.22 Å) and 3 Pb (2 at 3.08 and 1 at 3.18 Å). Se7 has 1 Bi at 2.81 Å and 3 Pb (2 at 2.96 and 1 at 2.99 Å).", "DFT ends in this structure both from the starting structure and from a learned potential's guess.", "Formation energy: −0.498 eV per atom, from fcc Pb (space group Fm-3m), rhombohedral Bi (space group R-3m) and trigonal Se (space group P3_121).", "Magnetism: no moments survive from a start with parallel spins.", "Band gap (optB88-vdW): 0.58 eV, direct, at the zone-boundary point k = (1, 0, −0.5). Spin–orbit coupling, which is left out, may narrow or close this gap. In our tests on 266 insulators with bismuth, pooled over methods from PBE and r²SCAN to hybrids and G₀W₀, it took 0.45 eV off the gap in the median, and up to 1.7. Here k is in the reciprocal axes of the conventional cell."]}, "run_times": {"this_calculation": ["The learned potential PET-MAD, first guess at the structure, which DFT may not use (24 atoms): 15 s on 4 vCPUs (AMD EPYC).", "VASP, optB88-vdW single point, 3 runs (24 atoms): from 2.2 min (12 k-points, spin-polarised, light settings) to 3.5 min (40 k-points) on 32 vCPUs, summing to 7.8 min.", "The learned potential PET-OMat, finite-difference Hessian to precondition DFT's relaxation, 2 runs (24 atoms): 15 s each on 4 vCPUs (AMD EPYC).", "VASP, optB88-vdW relaxation, 2 runs (24 atoms): 8.2 min (12 k-points, 4 steps) and 14 min (20 k-points, 6 steps) on 32 vCPUs (AMD EPYC).", "VASP, optB88-vdW single point with band energies (24 atoms, 40 k-points, bands at 137 k-points): 17 min on 32 vCPUs (AMD EPYC).", "Together these used 25 vCPU-hours."]}}